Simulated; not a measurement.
{"formula": "LuCo3", "space_group": "R-3m", "property": "relaxed structure and ground state", "method": {"name": "r²SCAN0", "program": "dft", "in_general": "The crystal is relaxed with density functional theory in a plane-wave PAW code, using r²SCAN0, a hybrid of r²SCAN with a quarter of exact exchange, with spin. DFT starts from a learned potential's guess (PET-MAD or PET-OMat) where that lies near the starting structure, and from the starting structure too where the guess goes far. A few collinear magnetic orders are tried wherever a moment survives, and the relaxation keeps the starting symmetry unless such an order lowers it. All this is at 0 K, for perfectly ordered crystals, without zero-point energy, spin–orbit coupling, a Hubbard U or long-range dispersion forces. Here r²SCAN relaxes each crystal first and searches its magnetic orders. r²SCAN0 then relaxes it again on a coarser k-mesh, and its energy is corrected to the usual mesh by the change that r²SCAN shows between the two. In HSE06, where we tested it, that leaves an error of about 2 meV per atom in an insulator, and up to 20 in a metal. Where both functionals give a crystal no moments and a gap of over 0.15 eV, and r²SCAN shows that the coarser mesh displaces its structure, that is corrected in the same way.", "caveats": ["The hcp Co that was compared keeps the crystal's symmetry. In our tests in HSE06, a state of its d orbitals with lower symmetry lay up to 0.11 eV per atom below that, though still above fcc Co."]}, "notes": ["r²SCAN0 began from r²SCAN's result, and ran on a coarser k-mesh. Its energy is corrected to the usual mesh by the change that r²SCAN shows between the two, which in a metal leaves it uncertain by 5 to 20 meV per atom.", "The hcp Co that was compared keeps the crystal's symmetry. In our tests in HSE06, a state of its d orbitals with lower symmetry lay up to 0.11 eV per atom below that, though still above fcc Co."], "caution": "Some of these results are doubtful; see the notes after them.", "structure": {"cell": {"a": 5.17, "c": 23.967}, "sites": [["Lu", "3a", 0, 0, 0], ["Lu", "6c", 0, 0, 0.138], ["Co", "3b", 0, 0, 0.5], ["Co", "6c", 0, 0, 0.3259], ["Co", "18h", 0.1723, 0.8277, 0.2511]], "relaxed_in": "r²SCAN0", "starting_structure": "a calculated one from the Materials Project", "before_relaxation": {"space_group": "R-3m", "cell": {"a": 4.92, "c": 24.166}, "sites": [["Lu", "3a", 0, 0, 0], ["Lu", "6c", 0, 0, 0.1397], ["Co", "3b", 0, 0, 0.5], ["Co", "6c", 0, 0, 0.3346], ["Co", "18h", 0.1652, 0.8348, 0.2514]]}}, "values": {"volume_Å3_per_atom": 15.41, "density_g_per_cm3": 9.48, "formation_energy_eV_per_atom": -0.166, "band_gap_eV": 0.0, "magnetic_order": "ferromagnetic", "net_spin_moment_μB_per_formula_unit": 4.54, "largest_atomic_spin_moment_μB": 2.24}, "notes_on_the_results": {"notes": ["Relaxed LuCo₃: space group R-3m, 12 atoms in the primitive cell, 15.41 Å³ per atom, 9.48 g/cm³", "Neighbours: Lu1 has 18 Co (6 at 2.99 and 12 at 3.25 Å) and 2 Lu at 3.31 Å. Lu2 has 12 Co (6 at 2.91, 3 at 3.06 and 3 at 3.12 Å) and 4 Lu (3 at 3.29 and 1 at 3.31 Å). Co1 has 6 Co at 2.49 Å and 6 Lu at 3.06 Å [icosahedron]. Co2 has 9 Co (3 at 2.36, 3 at 2.59 and 3 at 3.01 Å) and 3 Lu at 2.99 Å. Co3 has 7 Co at 2.36 to 2.67 Å and 5 Lu (2 at 2.91, 1 at 3.12 and 2 at 3.25 Å) [icosahedron].", "Formation energy: −0.166 eV per atom, from hcp Lu (space group P6_3/mmc, ferromagnetic in the lowest state that our search found in r²SCAN0, unlike the real metal) and hcp Co (space group P6_3/mmc, antiferromagnetic in the lowest state that our search found in r²SCAN0, unlike the real metal).", "Magnetism: ferromagnetic, with a net moment of 4.54 μB per formula unit (μ₀M = 0.859 T). The moments within atomic spheres, whose radii are about 0.4 of each atom's shortest bond and so grow with it, are Lu1 −0.41, Lu2 −0.41, Co1 2.24, Co2 2.15, Co3 2.09 μB. The opposed moments on Lu are too small to count in the order's name, and over 0.5 μB they would make it ferrimagnetic. r²SCAN searched the magnetic orders from 14 collinear starts, and its best with opposed spins was then relaxed in r²SCAN0 too. In r²SCAN0 that lies 64 meV per Co above parallel spins, give or take 27 on these k-meshes. In r²SCAN itself, the best order with opposed spins lies 68 meV per Co above parallel spins.", "The d or f electrons can settle in several states. Started with a U on them, they end 28 meV per atom lower than from the usual start, before r²SCAN0 moves any atom, and that state is given. The U itself isn't in the result. In a magnetic alloy or element, r²SCAN0 has several states of the d orbitals, and one of lower symmetry may lie below this one. In our tests in HSE06 one did in four of eight such metals, by 0.04 to 0.21 eV per atom. Opposed spins can themselves lower the symmetry and reach such a state, so the difference between the two orders may be off by as much.", "r²SCAN had relaxed the crystal to 14.01 Å³ per atom.", "Band gap (r²SCAN0): none, so it is a metal."], "on_the_method": {"caveats": ["The U itself isn't in the result. In a magnetic alloy or element, r²SCAN0 has several states of the d orbitals, and one of lower symmetry may lie below this one. In our tests in HSE06 one did in four of eight such metals, by 0.04 to 0.21 eV per atom. Opposed spins can themselves lower the symmetry and reach such a state, so the difference between the two orders may be off by as much."]}}, "run_times": {"this_calculation": ["r²SCAN single point, 6 runs: from 16 s (12 atoms, 98 k-points, spin-polarised) to 74 s (12 atoms, 196 k-points, spin-polarised, light settings) on 4 vCPUs (Intel Xeon), summing to 3.4 min.", "r²SCAN single point, 7 runs (spin-polarised): from 11 s (24 atoms, 98 k-points, light settings) to 66 s (24 atoms, 338 k-points) on 16 vCPUs (Intel Xeon), summing to 4.1 min.", "r²SCAN relaxation (12 atoms, 256 k-points, spin-polarised, 9 steps): 5.4 min on 16 vCPUs (Intel Xeon).", "r²SCAN single point, 4 runs (12 atoms, spin-polarised, light settings): from 1.7 min to 6.5 min (both of those: 196 k-points) on 4 vCPUs (Intel Xeon), summing to 12 min.", "r²SCAN single point, 6 runs (spin-polarised): from 28 s (24 atoms, 98 k-points, light settings) to 7.9 min (12 atoms, 196 k-points, light settings) on 16 vCPUs, summing to 13 min.", "r²SCAN relaxation, 4 runs (spin-polarised): from 22 s (12 atoms, 256 k-points, 2 steps) to 92 s (24 atoms, 128 k-points, 6 steps) on 16 vCPUs (Intel Xeon), summing to 3.6 min.", "r²SCAN0 single point, 4 runs (spin-polarised): from 6.5 min (12 atoms, 98 k-points) to 32 min (24 atoms, 49 k-points) on 32 vCPUs, summing to 98 min.", "r²SCAN0 relaxation (12 atoms, 98 k-points, spin-polarised, 9 steps): 52 min on 32 vCPUs (Intel Xeon).", "r²SCAN0 relaxation (24 atoms, 49 k-points, spin-polarised, 8 steps): 8.0 min on 32 vCPUs (Intel Xeon).", "Together these used 92 vCPU-hours."]}}